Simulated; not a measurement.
{"material": "amorphous SiO₂/largely crystalline HfO₂ with an oxide layer of 75% W and 25% Na", "family": "dipole layers between amorphous silica and largely crystalline hafnia", "design": {"dopant": "W", "codopant": "Na", "share": 25}, "added_cations_1e14_per_cm2": {"Na": 1.81, "W": 5.44}, "method": "Learned potentials made this structure. NEP89 quenched the two films, and PET-MAD relaxed them, and then, with every mass set to 25 u, melted the middle of the stack at 5000 K, held it at 3200 K for 4.5 ps, cooled it to 1400 K in 9 ps and then to 100 K, and relaxed it. r²SCAN at 500 eV (PAW, Γ point, dipole correction) then relaxed it for up to 12 steps, towards 0.12 eV/Å. Atoms tagged 0 stayed where the potentials put them, and those tagged 2 moved as one body. The undoped stacks' and crystalline oxides' values were calculated beforehand in the DFT code, with the same PAW files. A threshold shift is the vacuum step of a blank, which is the same stack with a layer of HfO₂, less this stack's.", "check_against_measurements": "This method missed its check: for six elements, differences between mean shifts were 0.32 V off, where 0.25 was allowed and predicting no change gives 0.44. That supports a large change's direction, and not its size. The other quantities are unchecked. No measured shift was compared for Na. No measured shift was compared for W.", "limits": "There is no silicon channel, gate metal or fixed charge, and the layer was put at the interface by hand. The potentials have no explicit long-range electrostatics. PET-MAD's energies favour large dipoles more than r²SCAN's do, so it probably exaggerates differences between layers. The slab's free faces can set its gap. The melt's height is fixed by an assumed volume for each oxide, which the added thickness mostly repeats.", "note": "This is one small glass. Its step scatters from glass to glass by 0.6 to 1.2 V, depending on the layer, so only the mean of many is a prediction. A state's shares are as the DFT code divides it among the atoms, and another division would give other shares.", "zero_of_the_shifts": "The blank only adds HfO₂ to HfO₂, which should shift nothing, yet its vacuum step lies 0.26 ± 0.05 V from that of the stack with no layer, for an unknown cause. So the zero of these shifts is unsure by about that much, and those from the blank were mostly more negative than the measured ones.", "threshold_shift_of_all_cells_V": {"mean": -0.614, "standard_error": 0.08, "cells": 126, "mean_from_the_stack_with_no_layer": -0.355}, "r2SCAN": {"vacuum_step_hafnia_less_silica_eV": -2.186, "slab_gap_eV": 2.708, "highest_filled_state_shares": {"O": 0.96, "Si": 0.0, "Hf": 0.04, "W": 0.0, "Na": 0.0}, "lowest_empty_state_shares": {"O": 0.38, "Si": 0.01, "Hf": 0.04, "W": 0.57, "Na": 0.0}, "threshold_shift_V": 0.895, "largest_force_left_eV_per_angstrom": 0.332, "dopants": {"Na": {"effective_coordination_number": 4.12, "oxygen_bond_angstrom": 2.34, "share_of_its_oxygens_on_Si": 0.67, "share_of_its_oxygens_on_Hf": 0.0}, "W": {"effective_coordination_number": 4.49, "oxygen_bond_angstrom": 1.837, "share_of_its_oxygens_on_Si": 0.12, "share_of_its_oxygens_on_Hf": 0.58}}, "Si_O_Si_bridges": 47, "oxygens_on_one_Si": 3, "O_O_bonds": 0}, "structure_from_the_learned_potentials": {"cell_angstrom": [10.5, 10.5, 30.0], "elements": "O Si O Si O O O Si Si Si Si O O O O O O O Si O O O O O O O O Si Si O O O Si Si Si Si O O O O O Si O Si Si O O Si O O O Si Si Si O O Si O O O O O O O O O O Si Si O O Si O O O Hf Hf O O O O Hf Hf O O Hf O O O Hf Hf O Hf O O O O O O Hf Hf Hf O Hf Hf O O O O O O O O O Hf Hf Hf O O O O Hf Hf O O O Hf O O Hf O Hf Hf O Hf O O O O Hf O O O O O O O O O W O O O W O O O O O O Na Na O W O O O W W O W", "tags": "000111001000100001110011001000101100001100001110000111111100111110111110122111221122221221111121112222111211111111122221222222111121212122122222111111111111111111111111111", "positions_angstrom": [[5.39, 8.342, 5.732], [2.246, 3.444, 5.816], [2.34, 6.485, 7.8], [2.084, 9.164, 11.507], [9.058, 5.176, 10.582], [5.381, 6.636, 12.25], [1.194, 2.421, 5.099], [0.856, 8.887, 6.315], [7.804, 4.354, 9.983], [4.861, 2.137, 6.431], [2.404, 6.354, 6.171], [0.125, 1.775, 7.424], [9.296, 9.845, 10.551], [1.341, 10.381, 5.877], [5.27, 7.155, 8.048], [6.27, 3.005, 6.443], [5.158, 4.375, 8.291], [3.157, 3.795, 9.721], [1.608, 1.594, 11.143], [3.361, 6.089, 10.761], [3.773, 2.955, 5.524], [7.704, 4.504, 8.327], [8.748, 0.15, 13.085], [4.158, 4.252, 12.185], [3.962, 6.274, 5.803], [1.108, 8.76, 7.912], [2.086, 8.377, 10.081], [6.443, 4.4, 7.296], [5.823, 9.786, 6.346], [7.312, 9.922, 5.757], [7.03, 0.364, 9.867], [1.628, 7.661, 5.576], [5.574, 5.013, 12.218], [6.744, 1.733, 10.629], [0.986, 2.712, 8.404], [5.941, 8.342, 8.904], [6.418, 5.698, 6.304], [5.719, 9.681, 7.975], [2.537, 0.243, 11.41], [0.604, 9.25, 12.234], [4.353, 1.982, 7.982], [0.433, 1.247, 5.92], [5.031, 0.62, 5.873], [8.786, 10.09, 6.31], [9.913, 10.367, 11.965], [5.053, 8.279, 10.271], [3.291, 8.354, 12.253], [1.553, 7.498, 8.814], [9.752, 8.802, 6.047], [9.444, 0.815, 5.458], [1.853, 4.984, 5.481], [2.807, 4.45, 11.189], [0.109, 5.169, 10.077], [4.212, 7.334, 11.326], [0.14, 1.296, 11.763], [2.297, 2.847, 11.838], [7.35, 0.922, 13.563], [5.314, 2.398, 10.257], [0.121, 3.906, 9.051], [8.699, 10.322, 7.925], [7.52, 8.363, 9.267], [6.526, 4.824, 10.891], [6.887, 5.423, 16.349], [0.32, 6.596, 9.347], [1.51, 1.7, 9.537], [2.088, 3.343, 7.415], [1.21, 4.965, 11.23], [8.199, 9.857, 9.381], [4.457, 3.154, 9.08], [7.942, 2.759, 10.29], [6.572, 1.4, 12.2], [5.295, 6.881, 6.446], [3.898, 7.659, 20.443], [7.853, 0.544, 24.897], [7.525, 9.294, 23.084], [5.071, 5.953, 20.66], [5.136, 9.297, 20.695], [2.437, 9.611, 18.704], [10.294, 0.549, 24.846], [4.997, 9.301, 22.888], [3.88, 1.546, 17.688], [0.152, 2.238, 20.474], [1.163, 4.044, 23.373], [2.602, 4.043, 24.899], [5.044, 7.549, 24.846], [8.999, 5.794, 24.473], [8.997, 3.537, 20.532], [7.853, 4.044, 24.901], [2.276, 2.294, 23.085], [7.359, 2.276, 20.574], [2.75, 5.394, 16.714], [10.37, 5.855, 19.812], [2.156, 8.962, 16.85], [9.203, 6.922, 14.495], [2.603, 0.543, 24.899], [7.364, 1.7, 18.683], [7.962, 8.915, 19.32], [1.134, 0.64, 21.322], [7.525, 2.296, 23.086], [3.748, 5.794, 24.474], [3.749, 9.293, 24.472], [6.413, 4.046, 23.374], [6.638, 0.298, 21.293], [8.665, 5.538, 21.018], [8.628, 9.538, 21.027], [2.275, 9.294, 23.084], [6.184, 8.168, 17.049], [5.449, 5.979, 18.64], [0.563, 7.877, 17.65], [1.081, 3.939, 21.289], [2.319, 2.294, 19.595], [6.656, 4.37, 21.212], [3.906, 9.602, 15.633], [8.947, 7.491, 21.226], [3.711, 2.314, 20.969], [1.162, 0.544, 23.373], [8.999, 2.295, 24.474], [10.294, 4.05, 24.843], [10.248, 2.302, 22.889], [6.264, 7.555, 21.304], [7.854, 7.544, 24.898], [1.163, 7.545, 23.371], [8.998, 9.294, 24.473], [2.603, 7.543, 24.897], [10.247, 9.304, 22.887], [10.247, 5.803, 22.887], [1.887, 9.389, 20.551], [9.01, 1.038, 20.8], [2.45, 5.439, 18.636], [1.8, 5.644, 20.448], [2.275, 5.793, 23.084], [9.574, 7.65, 19.045], [6.413, 7.544, 23.373], [10.431, 9.268, 19.971], [6.412, 0.544, 23.372], [3.672, 0.174, 21.034], [7.526, 5.794, 23.087], [10.294, 7.55, 24.844], [1.462, 7.501, 21.274], [3.748, 2.294, 24.475], [4.998, 2.3, 22.89], [5.043, 4.048, 24.846], [5.044, 0.546, 24.845], [4.997, 5.803, 22.889], [6.286, 0.221, 16.6], [5.31, 2.29, 19.896], [6.291, 4.544, 13.604], [0.871, 5.722, 15.862], [6.425, 10.165, 14.117], [5.6, 9.167, 15.47], [0.774, 8.526, 15.249], [5.684, 7.68, 14.613], [3.156, 7.277, 16.595], [10.281, 7.158, 15.835], [1.962, 3.326, 16.767], [3.677, 4.505, 20.923], [7.919, 6.096, 19.17], [5.381, 10.183, 18.924], [1.65, 0.513, 16.524], [4.352, 4.618, 15.681], [4.204, 1.721, 12.404], [7.372, 6.835, 13.381], [7.285, 2.18, 14.552], [5.727, 1.21, 17.982], [5.98, 2.852, 16.83], [4.604, 2.251, 14.51], [0.263, 1.872, 18.466], [6.87, 6.555, 17.634], [1.955, 1.836, 17.688], [8.76, 7.226, 17.097], [5.674, 3.424, 15.132]]}, "structure_after_r2SCAN": {"cell_angstrom": [10.5, 10.5, 30.0], "elements": "O Si O Si O O O Si Si Si Si O O O O O O O Si O O O O O O O O Si Si O O O Si Si Si Si O O O O O Si O Si Si O O Si O O O Si Si Si O O Si O O O O O O O O O O Si Si O O Si O O O Hf Hf O O O O Hf Hf O O Hf O O O Hf Hf O Hf O O O O O O Hf Hf Hf O Hf Hf O O O O O O O O O Hf Hf Hf O O O O Hf Hf O O O Hf O O Hf O Hf Hf O Hf O O O O Hf O O O O O O O O O W O O O W O O O O O O Na Na O W O O O W W O W", "tags": "000111001000100001110011001000101100001100001110000111111100111110111110122111221122221221111121112222111211111111122221222222111121212122122222111111111111111111111111111", "positions_angstrom": [[5.39, 8.342, 5.732], [2.246, 3.444, 5.816], [2.34, 6.485, 7.8], [2.272, 9.129, 11.444], [9.127, 5.14, 10.643], [5.472, 6.594, 12.412], [1.194, 2.421, 5.099], [0.856, 8.887, 6.315], [7.863, 4.355, 9.972], [4.861, 2.137, 6.431], [2.404, 6.354, 6.171], [0.125, 1.775, 7.424], [9.472, 9.726, 10.419], [1.341, 10.381, 5.877], [5.27, 7.155, 8.048], [6.27, 3.005, 6.443], [5.158, 4.375, 8.291], [3.254, 3.783, 9.781], [1.78, 1.562, 11.099], [3.456, 6.039, 10.898], [3.773, 2.955, 5.524], [7.704, 4.504, 8.327], [8.978, 0.013, 12.923], [4.326, 4.197, 12.272], [3.962, 6.274, 5.803], [1.108, 8.76, 7.912], [2.242, 8.336, 10.027], [6.443, 4.4, 7.296], [5.823, 9.786, 6.346], [7.312, 9.922, 5.757], [7.138, 0.296, 9.938], [1.628, 7.661, 5.576], [5.744, 4.992, 12.287], [6.854, 1.716, 10.598], [0.986, 2.712, 8.404], [5.941, 8.342, 8.904], [6.418, 5.698, 6.304], [5.719, 9.681, 7.975], [2.714, 0.211, 11.327], [0.79, 9.177, 12.151], [4.353, 1.982, 7.982], [0.433, 1.247, 5.92], [5.031, 0.62, 5.873], [8.786, 10.09, 6.31], [10.119, 10.263, 11.806], [5.15, 8.203, 10.318], [3.424, 8.339, 12.265], [1.553, 7.498, 8.814], [9.752, 8.802, 6.047], [9.444, 0.815, 5.458], [1.853, 4.984, 5.481], [2.942, 4.408, 11.263], [0.187, 5.131, 10.123], [4.355, 7.272, 11.419], [0.301, 1.214, 11.658], [2.446, 2.785, 11.88], [7.712, 0.903, 13.41], [5.418, 2.358, 10.231], [0.121, 3.906, 9.051], [8.699, 10.322, 7.925], [7.539, 8.326, 9.214], [6.594, 4.838, 10.88], [7.95, 5.044, 16.237], [0.37, 6.586, 9.429], [1.622, 1.734, 9.506], [2.088, 3.343, 7.415], [1.301, 4.877, 11.254], [8.262, 9.786, 9.364], [4.517, 3.131, 9.093], [8.031, 2.753, 10.231], [6.776, 1.452, 12.192], [5.295, 6.881, 6.446], [5.125, 7.369, 20.382], [9.122, 0.165, 24.893], [8.794, 8.915, 23.08], [6.222, 5.626, 20.642], [6.415, 8.956, 20.665], [3.513, 9.36, 18.618], [11.563, 0.17, 24.842], [6.265, 8.921, 22.884], [5.059, 1.098, 17.672], [1.392, 1.845, 20.467], [2.431, 3.665, 23.369], [3.871, 3.664, 24.895], [6.312, 7.17, 24.842], [10.268, 5.415, 24.469], [10.242, 3.169, 20.491], [9.122, 3.665, 24.897], [3.544, 1.915, 23.081], [8.595, 1.914, 20.525], [3.674, 5.065, 16.819], [11.54, 5.506, 19.793], [3.183, 8.604, 16.788], [10.262, 6.512, 14.394], [3.872, 0.164, 24.895], [8.575, 1.386, 18.61], [9.138, 8.585, 19.368], [2.384, 0.247, 21.316], [8.794, 1.916, 23.082], [5.016, 5.414, 24.47], [5.017, 8.913, 24.468], [7.681, 3.666, 23.37], [7.882, -0.05, 21.292], [9.781, 5.168, 20.944], [9.897, 9.164, 21.045], [3.544, 8.915, 23.08], [7.214, 7.729, 16.997], [6.627, 5.551, 18.638], [1.619, 7.533, 17.596], [2.316, 3.528, 21.3], [3.546, 1.908, 19.588], [7.89, 3.972, 21.201], [4.958, 9.004, 15.624], [10.143, 7.099, 21.22], [4.936, 1.977, 20.941], [2.431, 0.165, 23.369], [10.268, 1.916, 24.47], [11.563, 3.67, 24.839], [11.517, 1.922, 22.885], [7.478, 7.142, 21.3], [9.122, 7.165, 24.894], [2.432, 7.165, 23.367], [10.267, 8.915, 24.469], [3.872, 7.164, 24.893], [11.516, 8.924, 22.883], [11.515, 5.424, 22.883], [3.141, 9.019, 20.499], [10.242, 0.676, 20.791], [3.632, 5.091, 18.751], [2.912, 5.273, 20.509], [3.544, 5.414, 23.08], [10.704, 7.285, 19.008], [7.681, 7.165, 23.369], [11.649, 8.847, 19.979], [7.681, 0.164, 23.368], [4.923, -0.218, 20.988], [8.794, 5.414, 23.083], [11.563, 7.17, 24.84], [2.712, 7.144, 21.285], [5.017, 1.914, 24.471], [6.266, 1.921, 22.886], [6.312, 3.669, 24.842], [6.313, 0.167, 24.841], [6.265, 5.424, 22.885], [7.536, -0.174, 16.556], [6.526, 1.92, 19.833], [6.652, 4.437, 13.532], [1.838, 5.345, 15.863], [6.774, 10.297, 14.132], [6.701, 8.967, 15.434], [1.79, 8.171, 15.192], [7.269, 7.693, 14.42], [4.151, 6.91, 16.71], [11.285, 6.802, 15.757], [3.102, 2.938, 16.868], [4.909, 4.117, 20.961], [9.072, 5.755, 19.114], [6.627, 9.853, 18.888], [2.814, 0.175, 16.403], [5.347, 4.463, 15.922], [4.361, 1.75, 12.604], [8.426, 6.03, 13.324], [7.974, 2.193, 14.338], [6.924, 0.881, 17.944], [6.988, 2.488, 16.764], [5.26, 2.164, 14.628], [1.467, 1.386, 18.488], [7.957, 6.171, 17.544], [3.14, 1.385, 17.681], [9.81, 6.886, 17.046], [6.479, 3.238, 15.144]]}, "run_times": ["melt and quench of 2 cells with the learned potential PET-MAD, 64 runs (171 atoms): 2,325 to 6,696 s each on 4 vCPUs (AMD EPYC, Intel Xeon).", "r²SCAN relaxation, 127 runs (171 atoms): 141 to 1,203 s each on 16 vCPUs (AMD EPYC, Intel Xeon).", "HSE06 single point, 4 runs (171 atoms): 728 to 1,085 s each on 16 vCPUs (AMD EPYC, Intel Xeon)."]}